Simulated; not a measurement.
{"formula": "CaMg2Br6", "space_group": "C2/m", "property": "relaxed structure and formation energy", "method": {"name": "r²SCAN+rVV10", "program": "dft", "known_error": "On layered crystals in our tests, it missed measured formation enthalpies by 0.08 eV per atom and volumes by 1.9% on average. Its competing phases and elements may have used any of our builds. Put on one zero, their energies agreed within 0.13 meV per atom in nine of ten, but about one magnetic run in fifty ended in another state."}, "notes": ["A learned potential took the relaxation's first steps, and DFT finished it. No distortion of lower symmetry was looked for, except any that an order of spins or orbitals brings, so the crystal may be unstable against one.", "The hull is built from a list of measured and predicted phases of these elements, in the same method. Most of those were relaxed by a learned potential and then loosely by DFT, which in a few left the potential's cell as it was.", "A label such as Br1 counts that element's sites, in the structure's order.", "The formation energy is relative to fcc Ca, hcp Mg and solid Br₂.", "Our list of phases has no other structure of this formula, so none was compared.", "The gap of a halide in r²SCAN+rVV10 is typically 25 to 35% too narrow, by our tests."], "structure": {"cell": {"a": 16.868, "b": 3.946, "c": 7.871, "beta": 101.52}, "sites": [["Ca", "2a", 0, 0, 0], ["Mg", "4i", 0.3303, 0, 0.6606], ["Br", "4i", 0.1735, 0, 0.1069], ["Br", "4i", 0.1694, 0, 0.5738], ["Br", "4i", 0.4924, 0, 0.7359]], "relaxed_in": "r²SCAN+rVV10", "before_relaxation": {"source": "a calculated one from the Alexandria database", "space_group": "C2/m", "cell": {"a": 18.071, "b": 4.002, "c": 8.49, "beta": 106.69}, "sites": [["Ca", "2a", 0, 0, 0], ["Mg", "4i", 0.3298, 0, 0.6606], ["Br", "4i", 0.1682, 0, 0.1188], ["Br", "4i", 0.1746, 0, 0.5604], ["Br", "4i", 0.4866, 0, 0.7485]]}}, "values": {"formation_energy_eV_per_atom": -1.891, "energy_above_hull_meV_per_atom": 15, "cohesive_energy_eV_per_atom": 3.53, "band_gap_eV": 4.87, "gap_is_direct": true, "least_direct_gap_eV": 4.87, "density_g_per_cm3": 3.67, "volume_Å3_per_atom": 28.52, "magnetic_order": "none", "dimensions_of_bonding": 2, "is_polar": false, "nearest_neighbours_Å": {"Mg–Br": 2.66, "Ca–Br": 2.85}, "neighbours": {"Ca": "6 Br (4 at 2.85 and 2 at 2.88 Å) [CaBr₆ octahedron, angles 84 to 96°]", "Mg": "6 Br (1 at 2.66, 1 at 2.68 and 4 at 2.70 Å) [MgBr₆ octahedron, angles 86 to 94°]", "Br1": "2 Mg at 2.70 Å and 1 Ca at 2.88 Å", "Br2": "3 Mg (1 at 2.66 and 2 at 2.70 Å)", "Br3": "1 Mg at 2.68 Å and 2 Ca at 2.85 Å"}, "shortest_distances_of_other_pairs_Å": {"Mg–Mg": 3.86, "Ca–Ca": 3.95}, "lowest_mixture_of_other_formulas": [{"formula": "MgBr2", "space_group": "P-3m1", "share_of_atoms": 0.667, "formation_energy_eV_per_atom": -1.71, "structure_is_from": "the Materials Project"}, {"formula": "CaBr2", "space_group": "R-3m", "share_of_atoms": 0.333, "formation_energy_eV_per_atom": -2.298, "structure_is_from": "Alexandria"}], "energy_above_that_mixture_meV_per_atom": 15}, "notes_on_the_results": {"notes": ["Through its 6 Br, Ca shares edges with 2 Ca and 4 Mg. Through its 6 Br, Mg shares edges with 2 Ca and 4 Mg.", "The strongest bonds, judged by their lengths, form layers, and the shortest contact between those is Br–Br at 3.77 Å.", "The CaBr₂ in the mixture lies 7 meV per atom below a measured form, which is in space group Pnnm (COD 4031227).", "No moments survive from a start with parallel spins.", "The band gap is direct, at Γ."]}, "run_times": {"relaxation_and_ground_state": ["The learned potential PET-MAD, first guess at the structure, which DFT may not use (9 atoms): 19 s on 4 vCPUs (AMD EPYC).", "r²SCAN+rVV10 single point (9 atoms, 36 k-points, spin-polarised): 12 s on 4 vCPUs (Intel Xeon).", "r²SCAN+rVV10 relaxation, 2 runs (9 atoms): 12 s (36 k-points, 6 steps) and 16 s (160 k-points, 2 steps) on 16 vCPUs (Intel Xeon).", "r²SCAN+rVV10 single point with band energies (9 atoms, 36 k-points, bands at 88 k-points): 7 s on 16 vCPUs (Intel Xeon).", "r²SCAN+rVV10 single point with band energies (9 atoms, 36 k-points, bands at 5 k-points): 8 s on 4 vCPUs (Intel Xeon).", "Together these used 12 vCPU-minutes."]}}